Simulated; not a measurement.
{"formula": "HfZrCo2", "space_group": "P4/mmm", "property": "electric field gradients and quadrupole couplings", "method": {"name": "r²SCAN", "program": "dft", "known_error": "In our tests on 74 crystals, none a known magnet or with a U, 83 quadrupole couplings lay typically 10% from the measured ones, but small ones can be far off, and in four salts with nearly degenerate d orbitals Fe's Mössbauer splittings were mostly 1.6 to 3 times too large."}, "notes": ["The gradients are for atoms at rest. Vzz is the tensor's principal value of largest size. A coupling is the size of eQVzz/h, for the isotope's tabulated quadrupole moment Q (Stone, IAEA, INDC(NDS)-0833, 2021).", "Spin–orbit coupling is left out, which can move the gradients at and beside Hf. In our tests it moved some heavy elements' by next to nothing, and Bi's in Bi₂Se₃ by over half.", "The gradients are those of the magnetic state, whose order, uneven filling of the orbitals or slight distortion can give a site a gradient or an asymmetry that the structure's symmetry forbids. Where it makes a site's atoms differ, the largest is given. An NQR line leaves out the hyperfine field of that order, which would split it.", "The remaining notes are on the crystal's structure and ground state.", "r²SCAN puts the magnetic metals Cr, Fe and Co too low in energy beside many of their compounds, so one that has been made can seem unstable, most of all where that element is among its competing phases.", "r²SCAN can give a metal moments that are too large, or that the real one lacks, and can choose the wrong order."], "caution": "Some of these results are doubtful; see the notes after them.", "structure": {"cell": {"a": 4.511, "c": 3.188}, "sites": [["Hf", "1a", 0, 0, 0], ["Zr", "1c", 0.5, 0.5, 0], ["Co", "2e", 0, 0.5, 0.5]], "relaxed_in": "r²SCAN", "starting_structure": "a calculated one from the Alexandria database"}, "values": {"sites": {"Hf": {"Vzz_1e21_V_per_m2": -0.73, "asymmetry": 0.0, "isotope": "177Hf", "quadrupole_coupling_size_MHz": 59.2, "highest_NQR_line_MHz": 12.7}, "Zr": {"Vzz_1e21_V_per_m2": 0.41, "asymmetry": 0.0, "isotope": "91Zr", "quadrupole_coupling_size_MHz": 1.74, "highest_NQR_line_MHz": 0.522}, "Co": {"Vzz_1e21_V_per_m2": 0.36, "asymmetry": 0.85, "Vzz_axis": "at right angles to c", "isotope": "59Co", "quadrupole_coupling_size_MHz": 3.65, "highest_NQR_line_MHz": 0.722}}}, "ground_state": {"method": "r²SCAN", "program": "dft", "energy_above_hull_meV_per_atom": 3, "magnetic_order": "ferromagnetic"}, "notes_on_the_results": {"notes": ["By Löwdin's projections, Co's d orbitals hold 7.76 electrons, and dxy + dx²−y² − (dxz + dyz)/2 − dz² is 0.00, with z along the axis of Vzz. These counts move charge from anions to cations, so they compare only between sites with like neighbours, and to about 0.03 electron. A positive imbalance makes Vzz more positive, but uneven p orbitals, which aren't counted, often outweigh it.", "At Hf and Zr, a coarser mesh of k-points may change the gradient by up to a quarter, or by 0.04 × 10²¹ V/m² where it is small.", "Where the asymmetry is near 1, Vzz's sign and axis say little."]}, "run_times": {"this_property": ["r²SCAN single point with electric field gradients, 2 runs (4 atoms, spin-polarised): 33 s (5,832 k-points) and 2.2 min (15,876 k-points) on 16 vCPUs (Intel Xeon).", "r²SCAN single point (4 atoms, 3,456 k-points, spin-polarised): 2.1 min on 4 vCPUs (Intel Xeon).", "Together these used 52 vCPU-minutes."]}}